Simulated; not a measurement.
{"formula": "Hf2SeS3", "space_group": "P-3m1", "property": "infrared spectrum", "method": {"name": "r²SCAN+rVV10, from the harmonic vibrations at Γ and the Born charges, with the response to a field in r²SCAN", "program": "dft", "known_error": "In our tests of r²SCAN on 200 measured infrared and Raman lines of 41 crystals, half of the frequencies were within 1.6% and nine in ten within 7%, soft ones worst, but no intensity was compared with a measurement."}, "notes": ["By symmetry, the optical modes are 3A1g + 4Eg, seen in Raman spectra alone; 5A2u + 7Eu, seen in infrared spectra alone; and 2A1u + A2g, seen in neither.", "Only a few kinds of bond are examined in naming a mode's motion, so it may also stretch others.", "The lines are at their harmonic, transverse frequencies. Stability away from Γ wasn't calculated. Intensities are areas, averaged over directions and for a mole of the formula as it's written. A relative one has the largest as 100, and is null where symmetry forbids the line. Brackets give the direction of the field that is absorbed. Only the main shares of the kinetic energy are given.", "The values leave out spin–orbit coupling."], "caution": "The crystal's structure or ground state is in some doubt; see the notes after the results.", "values": {"infrared_active_lines": 12, "strongest_line_cm-1": 126, "its_intensity_km_per_mol": 1793, "total_intensity_km_per_mol": 3371, "highest_polar_longitudinal_frequency_cm-1": 319, "lines": [{"frequency_cm-1": 59, "symmetry": "A2u (∥ c)", "relative_intensity": 0, "raman_active": false, "kinetic_energy": "Hf 92%"}, {"frequency_cm-1": 59, "symmetry": "Eu (⊥ c)", "relative_intensity": 0, "raman_active": false, "kinetic_energy": "Hf 89%"}, {"frequency_cm-1": 79, "symmetry": "A1u", "relative_intensity": null, "raman_active": false, "kinetic_energy": "Hf 98%"}, {"frequency_cm-1": 81, "symmetry": "Eu (⊥ c)", "relative_intensity": 0, "raman_active": false, "kinetic_energy": "Hf 96%"}, {"frequency_cm-1": 126, "symmetry": "Eu (⊥ c)", "relative_intensity": 100, "raman_active": false, "kinetic_energy": "Se 56%, Hf 32%", "motion": "stretches Hf–Se"}, {"frequency_cm-1": 136, "symmetry": "A2u (∥ c)", "relative_intensity": 0, "raman_active": false, "kinetic_energy": "Hf 62%, Se 31%"}, {"frequency_cm-1": 149, "symmetry": "Eu (⊥ c)", "relative_intensity": 0, "raman_active": false, "kinetic_energy": "Hf 80%, S 20%"}, {"frequency_cm-1": 163, "symmetry": "Eg", "relative_intensity": null, "raman_active": true, "kinetic_energy": "Se 96%", "motion": "stretches Hf–Se"}, {"frequency_cm-1": 184, "symmetry": "Eu (⊥ c)", "relative_intensity": 73, "raman_active": false, "kinetic_energy": "S 77%", "motion": "stretches Hf–S"}, {"frequency_cm-1": 190, "symmetry": "A1g", "relative_intensity": null, "raman_active": true, "kinetic_energy": "Se 98%", "motion": "stretches Hf–Se"}, {"frequency_cm-1": 221, "symmetry": "A1u", "relative_intensity": null, "raman_active": false, "kinetic_energy": "S 98%", "motion": "stretches Hf–S"}, {"frequency_cm-1": 227, "symmetry": "A2u (∥ c)", "relative_intensity": 0, "raman_active": false, "kinetic_energy": "Se 51%, Hf 49%", "motion": "stretches Hf–Se"}, {"frequency_cm-1": 248, "symmetry": "Eu (⊥ c)", "relative_intensity": 7, "raman_active": false, "kinetic_energy": "S 82%", "motion": "stretches Hf–S"}, {"frequency_cm-1": 254, "symmetry": "A2g", "relative_intensity": null, "raman_active": false, "kinetic_energy": "S 100%", "motion": "stretches Hf–S"}, {"frequency_cm-1": 256, "symmetry": "Eg", "relative_intensity": null, "raman_active": true, "kinetic_energy": "S 100%", "motion": "stretches Hf–S"}, {"frequency_cm-1": 261, "symmetry": "A2u (∥ c)", "relative_intensity": 0, "raman_active": false, "kinetic_energy": "S 93%", "motion": "stretches Hf–S"}, {"frequency_cm-1": 279, "symmetry": "Eg", "relative_intensity": null, "raman_active": true, "kinetic_energy": "S 100%", "motion": "stretches Hf–S"}, {"frequency_cm-1": 305, "symmetry": "A2u (∥ c)", "relative_intensity": 7, "raman_active": false, "kinetic_energy": "S 76%, Hf 24%", "motion": "stretches Hf–S"}, {"frequency_cm-1": 305, "symmetry": "Eu (⊥ c)", "relative_intensity": 0, "raman_active": false, "kinetic_energy": "S 84%, Hf 16%", "motion": "stretches Hf–S"}, {"frequency_cm-1": 313, "symmetry": "A1g", "relative_intensity": null, "raman_active": true, "kinetic_energy": "S 98%", "motion": "stretches Hf–S"}, {"frequency_cm-1": 317, "symmetry": "Eg", "relative_intensity": null, "raman_active": true, "kinetic_energy": "S 97%", "motion": "stretches Hf–S"}, {"frequency_cm-1": 334, "symmetry": "A1g", "relative_intensity": null, "raman_active": true, "kinetic_energy": "S 100%", "motion": "stretches Hf–S"}]}, "structure": {"cell": {"a": 7.316, "c": 5.995}, "sites": [["Hf", "1a", 0, 0, 0], ["Hf", "3e", 0.5, 0, 0], ["Se", "2d", "1/3", "2/3", 0.2693], ["S", "6i", 0.1669, 0.8331, 0.7631]], "relaxed_in": "r²SCAN+rVV10", "starting_structure": "a calculated one from the Alexandria database"}, "ground_state": {"method": "r²SCAN+rVV10", "program": "dft", "energy_above_hull_meV_per_atom": 3, "magnetic_order": "none"}, "notes_on_the_results": {"notes": ["The Born charges, as means over directions and each element's atoms, are 5.02 for Hf, −2.37 for Se and −2.56 for S. A line's dipole needn't follow from the mean Born charges, since their principal values run from 1.86 to 6.82 for Hf, from −3.13 to −0.84 for Se and from −3.46 to −0.98 for S.", "The remaining notes are on the crystal's structure and ground state.", "At its size, the gap in r²SCAN+rVV10 is typically 20 to 40% too narrow, by our tests, and can be under half the real one."]}, "run_times": {"this_property": ["r²SCAN+rVV10 finite-difference Γ-point phonons with their ground state (12 atoms, 150 k-points): 81 s on 16 vCPUs (AMD EPYC).", "r²SCAN DFPT permittivity and Born charges with their ground state (12 atoms, 150 k-points, 576-point k-mesh for the density and further k-points of its own for the field's response): 1.8 min on 16 vCPUs (AMD EPYC).", "Together these used 50 vCPU-minutes."]}}